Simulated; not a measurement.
{"material": "amorphous Si₀.₉Ta₀.₁O₁.₄₉N₀.₃₇ on GaN", "family": "amorphous insulators on GaN and silicon carbide", "design": {"channel": "GaN", "host": "Si", "guest": "Ta", "share": 0.1, "nitrogen": 0.2}, "what": "one periodic stack of amorphous Si₀.₉Ta₀.₁O₁.₄₉N₀.₃₇ and GaN(0001), with two interfaces", "formula": "Ga120Ta4H18N138O70Si39", "method": "Quenched from the melt with the learned potential PET-MAD, and partly relaxed in r²SCAN with the channel's inner planes held. The barriers use this stack's line-up, HSE06 edges for the channel, and dielectric-dependent PBE0 edges for the vibrating glass. The channel is two mirrored halves, whose backs are capped with hydrogen and face each other across a gap.", "check_against_measurements": {"summary": "Barriers for holes were compared with 18 photoemission values from three groups, mostly of simple oxides on GaN. A change of insulator within one group's values was 0.63 eV off, against 1.03 eV for predicting no change, but among the metal oxides alone it was hardly better than predicting no change. Barriers for electrons failed the same check (1.6 eV off, no better than no change), and oxynitrides, the interface's own dipole and the other properties are unchecked.", "properties": {"barrier for holes": {"bar": "missed, with an error in a change of 0.63 eV, where 0.5 was allowed and predicting no change gives 1.03", "least_change_taken_as_resolved": "0.65 eV"}}, "failed": {"barrier for electrons": "an error in a change of 1.63 eV, against a bar of 0.50 and 1.60 for predicting no change"}}, "known_limit": "Against 12 measured cases on GaN and SiC, ten of this method's conduction edges were within about 0.8 eV, as often high as low. MgO's was about 3 eV too low, and that of an oxide of Al and Ti 1.5 eV too high. So a change in the barrier for electrons between insulators was no better than predicting none.", "caveats": ["By our own rule, a cell is partly crystallised if its cations' strongest Bragg peak is over half a perfect crystal's. Glassy ones have 0.15 to 0.4 of it, and some lie between.", "The hybrid's gaps of these glasses can miss those of real films by about 2 eV either way. Silica's is 9.9 eV against a measured 8.9 (Afanas'ev and Stesmans, 2000), and MgO's barriers on GaN are 2.3 eV for holes and 0.1 for electrons, against a measured 1.2 and 2.8 (Supardan and colleagues, 2019)."], "against_photoemission": "This very pair wasn't compared. In the check's SiO₂ on GaN, the barrier for holes is within 0.1 eV of the median of 2 series of measurements (whose values span 1.2 eV). Nitrogen moves the valence edge, and this design may miss by another amount.", "quench_ps": 13.8, "partly_crystallised": false, "strongest_bragg_peak_of_the_cations": 0.283, "barriers_ev": {"electrons": 4.387, "holes": -0.496}, "r2scan_gap_at_one_k_point_ev": 0.064, "largest_force_left_ev_angstrom": 0.067, "structure_from_learned_potential": {"lattice_angstrom": [[9.567, 5.524, 0.0], [-9.567, 5.524, 0.0], [0.0, 0.0, 47.604]], "sites_fractional": [["Ga", 0.0067, 0.5087, 0.584], ["Ga", 0.1801, 0.8616, 0.5892], ["Ga", 0.0214, 0.0122, 0.5898], ["Ga", 0.1811, 0.3426, 0.5875], ["Ga", 0.3378, 0.674, 0.591], ["Ga", 0.3252, 0.1594, 0.5894], ["Ga", 0.4972, 0.5165, 0.595], ["Ga", 0.6866, 0.8389, 0.5928], ["Ga", 0.5054, 0.0013, 0.585], ["Ga", 0.6507, 0.3244, 0.5892], ["Ga", 0.8353, 0.6722, 0.5841], ["Ga", 0.8312, 0.1686, 0.5907], ["N", 0.1712, 0.6821, 0.5779], ["N", 0.3459, 0.0094, 0.5719], ["N", 0.1711, 0.1757, 0.5732], ["N", 0.3397, 0.5125, 0.5752], ["N", 0.5133, 0.8329, 0.5769], ["N", 0.4921, 0.3417, 0.5789], ["N", 0.6674, 0.6664, 0.5763], ["N", 0.8451, 0.0096, 0.5773], ["N", 0.6713, 0.1719, 0.5742], ["N", 0.8307, 0.4983, 0.5791], ["N", 0.0006, 0.8347, 0.5748], ["N", 0.0048, 0.3387, 0.5785], ["Ga", 0.1703, 0.6713, 0.5349], ["Ga", 0.3348, 0.0017, 0.5329], ["Ga", 0.167, 0.1669, 0.5337], ["Ga", 0.3355, 0.5019, 0.5349], ["Ga", 0.5024, 0.8322, 0.5355], ["Ga", 0.4968, 0.3348, 0.5364], ["Ga", 0.6639, 0.6664, 0.535], ["Ga", 0.8345, 0.0006, 0.536], ["Ga", 0.6672, 0.1668, 0.5339], ["Ga", 0.8313, 0.4986, 0.534], ["Ga", 0.0012, 0.8351, 0.5339], ["Ga", 0.0004, 0.3313, 0.5349], ["N", 0.0, 0.5, 0.5214], ["N", 0.1667, 0.8333, 0.5214], ["N", 0.0, 0.0, 0.5214], ["N", 0.1667, 0.3333, 0.5214], ["N", 0.3333, 0.6667, 0.5214], ["N", 0.3333, 0.1667, 0.5214], ["N", 0.5, 0.5, 0.5214], ["N", 0.6667, 0.8333, 0.5214], ["N", 0.5, 0.0, 0.5214], ["N", 0.6667, 0.3333, 0.5214], ["N", 0.8333, 0.6667, 0.5214], ["N", 0.8333, 0.1667, 0.5214], ["Ga", 0.0, 0.5, 0.4803], ["Ga", 0.1667, 0.8333, 0.4803], ["Ga", 0.0, 0.0, 0.4803], ["Ga", 0.1667, 0.3333, 0.4803], ["Ga", 0.3333, 0.6667, 0.4803], ["Ga", 0.3333, 0.1667, 0.4803], ["Ga", 0.5, 0.5, 0.4803], ["Ga", 0.6667, 0.8333, 0.4803], ["Ga", 0.5, 0.0, 0.4803], ["Ga", 0.6667, 0.3333, 0.4803], ["Ga", 0.8333, 0.6667, 0.4803], ["Ga", 0.8333, 0.1667, 0.4803], ["N", 0.1667, 0.6667, 0.4668], ["N", 0.3333, 1.0, 0.4668], ["N", 0.1667, 0.1667, 0.4668], ["N", 0.3333, 0.5, 0.4668], ["N", 0.5, 0.8333, 0.4668], ["N", 0.5, 0.3333, 0.4668], ["N", 0.6667, 0.6667, 0.4668], ["N", 0.8333, 1.0, 0.4668], ["N", 0.6667, 0.1667, 0.4668], ["N", 0.8333, 0.5, 0.4668], ["N", 0.0, 0.8333, 0.4668], ["N", 1.0, 0.3333, 0.4668], ["Ga", 0.1667, 0.6667, 0.4257], ["Ga", 0.3333, 1.0, 0.4257], ["Ga", 0.1667, 0.1667, 0.4257], ["Ga", 0.3333, 0.5, 0.4257], ["Ga", 0.5, 0.8333, 0.4257], ["Ga", 0.5, 0.3333, 0.4257], ["Ga", 0.6667, 0.6667, 0.4257], ["Ga", 0.8333, 1.0, 0.4257], ["Ga", 0.6667, 0.1667, 0.4257], ["Ga", 0.8333, 0.5, 0.4257], ["Ga", 0.0, 0.8333, 0.4257], ["Ga", 1.0, 0.3333, 0.4257], ["N", 0.0, 0.5, 0.4123], ["N", 0.1667, 0.8333, 0.4123], ["N", 0.0, 0.0, 0.4123], ["N", 0.1667, 0.3333, 0.4123], ["N", 0.3333, 0.6667, 0.4123], ["N", 0.3333, 0.1667, 0.4123], ["N", 0.5, 0.5, 0.4123], ["N", 0.6667, 0.8333, 0.4123], ["N", 0.5, 0.0, 0.4123], ["N", 0.6667, 0.3333, 0.4123], ["N", 0.8333, 0.6667, 0.4123], ["N", 0.8333, 0.1667, 0.4123], ["Ga", 0.0, 0.5, 0.3712], ["Ga", 0.1667, 0.8333, 0.3712], ["Ga", 0.0, 0.0, 0.3712], ["Ga", 0.1667, 0.3333, 0.3712], ["Ga", 0.3333, 0.6667, 0.3712], ["Ga", 0.3333, 0.1667, 0.3712], ["Ga", 0.5, 0.5, 0.3712], ["Ga", 0.6667, 0.8333, 0.3712], ["Ga", 0.5, 0.0, 0.3712], ["Ga", 0.6667, 0.3333, 0.3712], ["Ga", 0.8333, 0.6667, 0.3712], ["Ga", 0.8333, 0.1667, 0.3712], ["N", 0.1667, 0.6667, 0.3577], ["N", 0.3333, 1.0, 0.3577], ["N", 0.1667, 0.1667, 0.3577], ["N", 0.3333, 0.5, 0.3577], ["N", 0.5, 0.8333, 0.3577], ["N", 0.5, 0.3333, 0.3577], ["N", 0.6667, 0.6667, 0.3577], ["N", 0.8333, 1.0, 0.3577], ["N", 0.6667, 0.1667, 0.3577], ["N", 0.8333, 0.5, 0.3577], ["N", 0.0, 0.8333, 0.3577], ["N", 1.0, 0.3333, 0.3577], ["H", 0.3333, 1.0, 0.3363], ["H", 0.1667, 0.1667, 0.3363], ["H", 0.3333, 0.5, 0.3363], ["H", 0.5, 0.8333, 0.3363], ["H", 0.6667, 0.6667, 0.3363], ["H", 0.6667, 0.1667, 0.3363], ["H", 0.8333, 0.5, 0.3363], ["H", 0.0, 0.8333, 0.3363], ["H", 1.0, 0.3333, 0.3363], ["Ga", 0.9894, 0.5049, 0.9953], ["Ga", 0.1608, 0.8316, 0.0041], ["Ga", 0.0063, 0.019, 0.9986], ["Ga", 0.1684, 0.3402, 0.0032], ["Ga", 0.3332, 0.6651, 0.0013], ["Ga", 0.3348, 0.175, 0.0013], ["Ga", 0.5038, 0.5019, 0.0004], ["Ga", 0.6796, 0.8536, 0.0002], ["Ga", 0.4988, 0.0005, 0.007], ["Ga", 0.6807, 0.3375, 0.0006], ["Ga", 0.8429, 0.6678, 0.9988], ["Ga", 0.8272, 0.1609, 0.9994], ["N", 0.1633, 0.6658, 0.0124], ["N", 0.3309, 0.0005, 0.0125], ["N", 0.1703, 0.1752, 0.0157], ["N", 0.3386, 0.5039, 0.0151], ["N", 0.5029, 0.8346, 0.0124], ["N", 0.5093, 0.3339, 0.0131], ["N", 0.675, 0.6777, 0.0097], ["N", 0.8406, 0.006, 0.0159], ["N", 0.665, 0.1647, 0.0142], ["N", 0.8329, 0.5037, 0.0157], ["N", 0.0016, 0.8456, 0.0118], ["N", 0.9953, 0.3364, 0.0113], ["Ga", 0.1647, 0.6643, 0.0545], ["Ga", 0.3321, 0.0008, 0.0559], ["Ga", 0.166, 0.1672, 0.0556], ["Ga", 0.334, 0.4996, 0.0555], ["Ga", 0.5007, 0.8316, 0.0554], ["Ga", 0.502, 0.3336, 0.0545], ["Ga", 0.6685, 0.6681, 0.0537], ["Ga", 0.835, 0.0011, 0.0557], ["Ga", 0.6689, 0.1687, 0.0557], ["Ga", 0.8339, 0.5005, 0.0554], ["Ga", 0.9985, 0.8353, 0.0544], ["Ga", 0.9987, 0.334, 0.0536], ["N", 0.0, 0.5, 0.068], ["N", 0.1667, 0.8333, 0.068], ["N", 0.0, 0.0, 0.068], ["N", 0.1667, 0.3333, 0.068], ["N", 0.3333, 0.6667, 0.068], ["N", 0.3333, 0.1667, 0.068], ["N", 0.5, 0.5, 0.068], ["N", 0.6667, 0.8333, 0.068], ["N", 0.5, 0.0, 0.068], ["N", 0.6667, 0.3333, 0.068], ["N", 0.8333, 0.6667, 0.068], ["N", 0.8333, 0.1667, 0.068], ["Ga", 0.0, 0.5, 0.1091], ["Ga", 0.1667, 0.8333, 0.1091], ["Ga", 0.0, 0.0, 0.1091], ["Ga", 0.1667, 0.3333, 0.1091], ["Ga", 0.3333, 0.6667, 0.1091], ["Ga", 0.3333, 0.1667, 0.1091], ["Ga", 0.5, 0.5, 0.1091], ["Ga", 0.6667, 0.8333, 0.1091], ["Ga", 0.5, 0.0, 0.1091], ["Ga", 0.6667, 0.3333, 0.1091], ["Ga", 0.8333, 0.6667, 0.1091], ["Ga", 0.8333, 0.1667, 0.1091], ["N", 0.1667, 0.6667, 0.1226], ["N", 0.3333, 1.0, 0.1226], ["N", 0.1667, 0.1667, 0.1226], ["N", 0.3333, 0.5, 0.1226], ["N", 0.5, 0.8333, 0.1226], ["N", 0.5, 0.3333, 0.1226], ["N", 0.6667, 0.6667, 0.1226], ["N", 0.8333, 1.0, 0.1226], ["N", 0.6667, 0.1667, 0.1226], ["N", 0.8333, 0.5, 0.1226], ["N", 0.0, 0.8333, 0.1226], ["N", 1.0, 0.3333, 0.1226], ["Ga", 0.1667, 0.6667, 0.1637], ["Ga", 0.3333, 1.0, 0.1637], ["Ga", 0.1667, 0.1667, 0.1637], ["Ga", 0.3333, 0.5, 0.1637], ["Ga", 0.5, 0.8333, 0.1637], ["Ga", 0.5, 0.3333, 0.1637], ["Ga", 0.6667, 0.6667, 0.1637], ["Ga", 0.8333, 1.0, 0.1637], ["Ga", 0.6667, 0.1667, 0.1637], ["Ga", 0.8333, 0.5, 0.1637], ["Ga", 0.0, 0.8333, 0.1637], ["Ga", 1.0, 0.3333, 0.1637], ["N", 0.0, 0.5, 0.1771], ["N", 0.1667, 0.8333, 0.1771], ["N", 0.0, 0.0, 0.1771], ["N", 0.1667, 0.3333, 0.1771], ["N", 0.3333, 0.6667, 0.1771], ["N", 0.3333, 0.1667, 0.1771], ["N", 0.5, 0.5, 0.1771], ["N", 0.6667, 0.8333, 0.1771], ["N", 0.5, 0.0, 0.1771], ["N", 0.6667, 0.3333, 0.1771], ["N", 0.8333, 0.6667, 0.1771], ["N", 0.8333, 0.1667, 0.1771], ["Ga", 0.0, 0.5, 0.2182], ["Ga", 0.1667, 0.8333, 0.2182], ["Ga", 0.0, 0.0, 0.2182], ["Ga", 0.1667, 0.3333, 0.2182], ["Ga", 0.3333, 0.6667, 0.2182], ["Ga", 0.3333, 0.1667, 0.2182], ["Ga", 0.5, 0.5, 0.2182], ["Ga", 0.6667, 0.8333, 0.2182], ["Ga", 0.5, 0.0, 0.2182], ["Ga", 0.6667, 0.3333, 0.2182], ["Ga", 0.8333, 0.6667, 0.2182], ["Ga", 0.8333, 0.1667, 0.2182], ["N", 0.1667, 0.6667, 0.2317], ["N", 0.3333, 1.0, 0.2317], ["N", 0.1667, 0.1667, 0.2317], ["N", 0.3333, 0.5, 0.2317], ["N", 0.5, 0.8333, 0.2317], ["N", 0.5, 0.3333, 0.2317], ["N", 0.6667, 0.6667, 0.2317], ["N", 0.8333, 1.0, 0.2317], ["N", 0.6667, 0.1667, 0.2317], ["N", 0.8333, 0.5, 0.2317], ["N", 0.0, 0.8333, 0.2317], ["N", 1.0, 0.3333, 0.2317], ["H", 0.3333, 1.0, 0.2531], ["H", 0.1667, 0.1667, 0.2531], ["H", 0.3333, 0.5, 0.2531], ["H", 0.5, 0.8333, 0.2531], ["H", 0.6667, 0.6667, 0.2531], ["H", 0.6667, 0.1667, 0.2531], ["H", 0.8333, 0.5, 0.2531], ["H", 0.0, 0.8333, 0.2531], ["H", 1.0, 0.3333, 0.2531], ["O", 0.5104, 0.8867, 0.8364], ["Si", 0.929, 0.0501, 0.7533], ["Si", 0.826, 0.5244, 0.6677], ["O", 0.7701, 0.1546, 0.628], ["Si", 0.135, 0.7339, 0.6791], ["Si", 0.8905, 0.6299, 0.9353], ["O", 0.5419, 0.3752, 0.7158], ["N", 0.0701, 0.0606, 0.773], ["O", 0.5291, 0.1414, 0.8329], ["Si", 0.1768, 0.2007, 0.9508], ["Si", 0.869, 0.0081, 0.8809], ["O", 0.6563, 0.9697, 0.7078], ["O", 0.9434, 0.6365, 0.9693], ["O", 0.0168, 0.119, 0.6299], ["O", 0.7019, 0.9404, 0.8723], ["O", 0.4163, 0.9584, 0.7159], ["O", 0.6518, 0.2135, 0.7107], ["O", 0.7015, 0.7693, 0.6821], ["O", 0.4801, 0.4597, 0.964], ["Si", 0.2136, 0.5052, 0.9471], ["Si", 0.3438, 0.021, 0.8858], ["O", 0.4286, 0.5186, 0.874], ["Si", 0.1619, 0.4877, 0.8088], ["Si", 0.6837, 0.2155, 0.6435], ["O", 0.3198, 0.6438, 0.9636], ["O", 0.2569, 0.3413, 0.6225], ["N", 0.1883, 0.0065, 0.6146], ["O", 0.1382, 0.8003, 0.7094], ["Ta", 0.4693, 0.5452, 0.8348], ["O", 0.4397, 0.4868, 0.7925], ["Si", 0.2619, 0.9035, 0.7314], ["O", 0.4955, 0.7392, 0.7815], ["O", 0.1351, 0.0886, 0.8295], ["N", 0.182, 0.9005, 0.8728], ["Si", 0.5387, 0.8978, 0.8704], ["N", 0.2145, 0.4756, 0.7739], ["Si", 0.2476, 0.1595, 0.7594], ["O", 0.2801, 0.1575, 0.9654], ["O", 0.8891, 0.231, 0.9327], ["O", 0.9494, 0.1646, 0.8675], ["Si", 0.9142, 0.9735, 0.6474], ["O", 0.2849, 0.6137, 0.6275], ["O", 0.3883, 0.2383, 0.7796], ["Ta", 0.4061, 0.4342, 0.7141], ["Si", 0.5271, 0.3835, 0.7942], ["O", 0.9225, 0.6483, 0.872], ["O", 0.5936, 0.0109, 0.7938], ["Si", 0.6847, 0.2863, 0.8334], ["O", 0.2602, 0.5202, 0.915], ["O", 0.4488, 0.7934, 0.6634], ["N", 0.4547, 0.5772, 0.7375], ["O", 0.0563, 0.3348, 0.8223], ["O", 0.0974, 0.3237, 0.6671], ["O", 0.2193, 0.2282, 0.9183], ["O", 0.727, 0.5883, 0.9421], ["Si", 0.4156, 0.913, 0.6522], ["Si", 0.6866, 0.37, 0.7202], ["O", 0.0531, 0.4757, 0.9546], ["Si", 0.9482, 0.2917, 0.8494], ["O", 0.2632, 0.0469, 0.7394], ["O", 0.6198, 0.72, 0.8265], ["O", 0.4427, 0.7537, 0.8872], ["O", 0.6415, 0.5062, 0.7713], ["Si", 0.7758, 0.4823, 0.7767], ["Si", 0.3597, 0.228, 0.906], ["O", 0.4395, 0.9433, 0.6201], ["N", 0.2528, 0.8896, 0.6612], ["O", 0.7341, 0.581, 0.6514], ["Si", 0.1813, 0.469, 0.6862], ["Ta", 0.1199, 0.755, 0.7931], ["N", 0.3182, 0.1614, 0.8728], ["O", 0.795, 0.4989, 0.7005], ["O", 0.1703, 0.6076, 0.6798], ["Si", 0.8759, 0.484, 0.8788], ["O", 0.7744, 0.9557, 0.7672], ["Si", 0.6893, 0.7026, 0.6496], ["N", 0.0093, 0.094, 0.9619], ["Si", 0.0149, 0.9858, 0.807], ["Si", 0.562, 0.5111, 0.9349], ["O", 0.376, 0.0947, 0.9174], ["Si", 0.7709, 0.9264, 0.6979], ["Si", 0.402, 0.6315, 0.6507], ["O", 0.2299, 0.1584, 0.6621], ["O", 0.8561, 0.0298, 0.6721], ["Si", 0.4017, 0.5774, 0.7706], ["N", 0.987, 0.4285, 0.8704], ["O", 0.5013, 0.3951, 0.8291], ["O", 0.9845, 0.6512, 0.663], ["O", 0.8578, 0.9577, 0.8149], ["N", 0.8664, 0.477, 0.9173], ["N", 0.532, 0.6247, 0.6322], ["N", 0.2483, 0.2881, 0.7373], ["Si", 0.012, 0.8058, 0.8868], ["O", 0.3061, 0.5495, 0.8274], ["O", 0.7401, 0.0188, 0.9676], ["Si", 0.4728, 0.9931, 0.8167], ["O", 0.5331, 0.6303, 0.922], ["O", 0.8883, 0.9669, 0.7224], ["O", 0.9276, 0.6191, 0.7775], ["O", 0.7943, 0.2271, 0.8343], ["O", 0.2262, 0.8028, 0.758], ["O", 0.9789, 0.2177, 0.7504], ["Si", 0.1521, 0.0373, 0.8606], ["Si", 0.8894, 0.3736, 0.9403], ["N", 0.1167, 0.61, 0.8116], ["N", 0.9948, 0.7826, 0.9214], ["O", 0.8459, 0.9947, 0.9153], ["O", 0.5815, 0.245, 0.6245], ["N", 0.9792, 0.9414, 0.8745], ["O", 0.5569, 0.0693, 0.667], ["N", 0.7917, 0.8422, 0.6274], ["O", 0.7929, 0.3687, 0.6569], ["O", 0.7238, 0.3846, 0.8623], ["O", 0.1322, 0.4327, 0.7184], ["O", 0.4989, 0.3752, 0.9142], ["O", 0.0159, 0.9168, 0.66], ["Si", 0.4137, 0.6066, 0.8994], ["O", 0.7682, 0.391, 0.7489], ["Si", 0.1595, 0.2455, 0.6474], ["Si", 0.137, 0.3531, 0.7471], ["Si", 0.5714, 0.0513, 0.7034], ["O", 0.3119, 0.916, 0.8084], ["O", 0.2014, 0.3604, 0.9623], ["O", 0.0241, 0.8439, 0.8095], ["Ta", 0.6612, 0.8836, 0.8001], ["Si", 0.1811, 0.9954, 0.6501], ["O", 0.4761, 0.9954, 0.8814], ["Si", 0.8682, 0.0793, 0.9435], ["N", 0.682, 0.3646, 0.8028], ["N", 0.3523, 0.514, 0.6793], ["O", 0.7954, 0.3384, 0.9694]]}, "structure_after_r2scan": {"lattice_angstrom": [[9.567, 5.524, 0.0], [-9.567, 5.524, 0.0], [0.0, 0.0, 47.604]], "sites_fractional": [["Ga", 0.0043, 0.5047, 0.5855], ["Ga", 0.1808, 0.8575, 0.5897], ["Ga", 0.0195, 0.0086, 0.59], ["Ga", 0.1779, 0.3373, 0.5884], ["Ga", 0.3346, 0.6688, 0.5914], ["Ga", 0.3232, 0.1543, 0.5905], ["Ga", 0.4942, 0.5098, 0.5942], ["Ga", 0.6824, 0.8318, 0.5918], ["Ga", 0.5019, 0.9962, 0.5863], ["Ga", 0.6477, 0.3179, 0.5898], ["Ga", 0.8322, 0.6722, 0.5866], ["Ga", 0.8267, 0.1607, 0.5908], ["N", 0.1688, 0.6772, 0.5778], ["N", 0.3454, 0.0067, 0.572], ["N", 0.1697, 0.1711, 0.5734], ["N", 0.3355, 0.5059, 0.5752], ["N", 0.5111, 0.8282, 0.5768], ["N", 0.4906, 0.3364, 0.579], ["N", 0.6638, 0.6606, 0.5755], ["N", 0.842, 0.0034, 0.5771], ["N", 0.6686, 0.1665, 0.5742], ["N", 0.8281, 0.4958, 0.5799], ["N", 0.999, 0.8314, 0.5753], ["N", 0.0009, 0.3334, 0.5789], ["Ga", 0.1697, 0.6708, 0.5353], ["Ga", 0.3349, 0.0017, 0.5332], ["Ga", 0.167, 0.1664, 0.534], ["Ga", 0.335, 0.5011, 0.5351], ["Ga", 0.502, 0.8318, 0.5356], ["Ga", 0.4963, 0.3339, 0.5366], ["Ga", 0.6642, 0.6656, 0.5349], ["Ga", 0.8342, 0.9998, 0.536], ["Ga", 0.6665, 0.166, 0.5342], ["Ga", 0.831, 0.4989, 0.5348], ["Ga", 0.0005, 0.8342, 0.5345], ["Ga", 0.0, 0.3309, 0.5353], ["N", 0.0, 0.5, 0.5214], ["N", 0.1667, 0.8333, 0.5214], ["N", 0.0, 0.0, 0.5214], ["N", 0.1667, 0.3333, 0.5214], ["N", 0.3333, 0.6667, 0.5214], ["N", 0.3333, 0.1667, 0.5214], ["N", 0.5, 0.5, 0.5214], ["N", 0.6667, 0.8333, 0.5214], ["N", 0.5, 0.0, 0.5214], ["N", 0.6667, 0.3333, 0.5214], ["N", 0.8333, 0.6667, 0.5214], ["N", 0.8333, 0.1667, 0.5214], ["Ga", 0.0, 0.5, 0.4803], ["Ga", 0.1667, 0.8333, 0.4803], ["Ga", 0.0, 0.0, 0.4803], ["Ga", 0.1667, 0.3333, 0.4803], ["Ga", 0.3333, 0.6667, 0.4803], ["Ga", 0.3333, 0.1667, 0.4803], ["Ga", 0.5, 0.5, 0.4803], ["Ga", 0.6667, 0.8333, 0.4803], ["Ga", 0.5, 0.0, 0.4803], ["Ga", 0.6667, 0.3333, 0.4803], ["Ga", 0.8333, 0.6667, 0.4803], ["Ga", 0.8333, 0.1667, 0.4803], ["N", 0.1667, 0.6667, 0.4668], ["N", 0.3333, 1.0, 0.4668], ["N", 0.1667, 0.1667, 0.4668], ["N", 0.3333, 0.5, 0.4668], ["N", 0.5, 0.8333, 0.4668], ["N", 0.5, 0.3333, 0.4668], ["N", 0.6667, 0.6667, 0.4668], ["N", 0.8333, 1.0, 0.4668], ["N", 0.6667, 0.1667, 0.4668], ["N", 0.8333, 0.5, 0.4668], ["N", 0.0, 0.8333, 0.4668], ["N", 1.0, 0.3333, 0.4668], ["Ga", 0.1667, 0.6667, 0.4257], ["Ga", 0.3333, 1.0, 0.4257], ["Ga", 0.1667, 0.1667, 0.4257], ["Ga", 0.3333, 0.5, 0.4257], ["Ga", 0.5, 0.8333, 0.4257], ["Ga", 0.5, 0.3333, 0.4257], ["Ga", 0.6667, 0.6667, 0.4257], ["Ga", 0.8333, 1.0, 0.4257], ["Ga", 0.6667, 0.1667, 0.4257], ["Ga", 0.8333, 0.5, 0.4257], ["Ga", 0.0, 0.8333, 0.4257], ["Ga", 1.0, 0.3333, 0.4257], ["N", 0.0, 0.5, 0.4123], ["N", 0.1667, 0.8333, 0.4123], ["N", 0.0, 0.0, 0.4123], ["N", 0.1667, 0.3333, 0.4123], ["N", 0.3333, 0.6667, 0.4123], ["N", 0.3333, 0.1667, 0.4123], ["N", 0.5, 0.5, 0.4123], ["N", 0.6667, 0.8333, 0.4123], ["N", 0.5, 0.0, 0.4123], ["N", 0.6667, 0.3333, 0.4123], ["N", 0.8333, 0.6667, 0.4123], ["N", 0.8333, 0.1667, 0.4123], ["Ga", 0.0, 0.5, 0.3712], ["Ga", 0.1667, 0.8333, 0.3712], ["Ga", 0.0, 0.0, 0.3712], ["Ga", 0.1667, 0.3333, 0.3712], ["Ga", 0.3333, 0.6667, 0.3712], ["Ga", 0.3333, 0.1667, 0.3712], ["Ga", 0.5, 0.5, 0.3712], ["Ga", 0.6667, 0.8333, 0.3712], ["Ga", 0.5, 0.0, 0.3712], ["Ga", 0.6667, 0.3333, 0.3712], ["Ga", 0.8333, 0.6667, 0.3712], ["Ga", 0.8333, 0.1667, 0.3712], ["N", 0.1667, 0.6667, 0.3577], ["N", 0.3333, 1.0, 0.3577], ["N", 0.1667, 0.1667, 0.3577], ["N", 0.3333, 0.5, 0.3577], ["N", 0.5, 0.8333, 0.3577], ["N", 0.5, 0.3333, 0.3577], ["N", 0.6667, 0.6667, 0.3577], ["N", 0.8333, 1.0, 0.3577], ["N", 0.6667, 0.1667, 0.3577], ["N", 0.8333, 0.5, 0.3577], ["N", 0.0, 0.8333, 0.3577], ["N", 1.0, 0.3333, 0.3577], ["H", 0.3333, 1.0, 0.3363], ["H", 0.1667, 0.1667, 0.3363], ["H", 0.3333, 0.5, 0.3363], ["H", 0.5, 0.8333, 0.3363], ["H", 0.6667, 0.6667, 0.3363], ["H", 0.6667, 0.1667, 0.3363], ["H", 0.8333, 0.5, 0.3363], ["H", 0.0, 0.8333, 0.3363], ["H", 1.0, 0.3333, 0.3363], ["Ga", 0.9848, 0.5004, 0.9944], ["Ga", 0.1591, 0.8295, 0.003], ["Ga", 0.9997, 0.0119, 0.9989], ["Ga", 0.1657, 0.3355, 0.0029], ["Ga", 0.329, 0.66, 0.0005], ["Ga", 0.3306, 0.1714, 0.001], ["Ga", 0.5004, 0.4992, 0.9994], ["Ga", 0.6773, 0.853, 0.9984], ["Ga", 0.4958, 0.9961, 0.0055], ["Ga", 0.6769, 0.3321, 0.0004], ["Ga", 0.8388, 0.6607, 0.9979], ["Ga", 0.8247, 0.1625, 0.9985], ["N", 0.1606, 0.6633, 0.0121], ["N", 0.3291, 0.9982, 0.0126], ["N", 0.1657, 0.1704, 0.0156], ["N", 0.3356, 0.4998, 0.015], ["N", 0.4988, 0.8299, 0.0121], ["N", 0.506, 0.3312, 0.0126], ["N", 0.6724, 0.6749, 0.0091], ["N", 0.8367, 0.0056, 0.0157], ["N", 0.6608, 0.1597, 0.0145], ["N", 0.8286, 0.4979, 0.0157], ["N", 0.9976, 0.8391, 0.0118], ["N", 0.9949, 0.3351, 0.0115], ["Ga", 0.1644, 0.6641, 0.054], ["Ga", 0.3321, 0.0004, 0.0553], ["Ga", 0.1655, 0.1669, 0.0554], ["Ga", 0.3337, 0.4993, 0.0552], ["Ga", 0.5004, 0.8312, 0.0547], ["Ga", 0.5018, 0.3335, 0.054], ["Ga", 0.6683, 0.6682, 0.0528], ["Ga", 0.8344, 0.0011, 0.0552], ["Ga", 0.668, 0.1676, 0.0555], ["Ga", 0.8335, 0.4999, 0.0552], ["Ga", 0.998, 0.8345, 0.054], ["Ga", 0.9984, 0.3339, 0.0533], ["N", 0.0, 0.5, 0.068], ["N", 0.1667, 0.8333, 0.068], ["N", 0.0, 0.0, 0.068], ["N", 0.1667, 0.3333, 0.068], ["N", 0.3333, 0.6667, 0.068], ["N", 0.3333, 0.1667, 0.068], ["N", 0.5, 0.5, 0.068], ["N", 0.6667, 0.8333, 0.068], ["N", 0.5, 0.0, 0.068], ["N", 0.6667, 0.3333, 0.068], ["N", 0.8333, 0.6667, 0.068], ["N", 0.8333, 0.1667, 0.068], ["Ga", 0.0, 0.5, 0.1091], ["Ga", 0.1667, 0.8333, 0.1091], ["Ga", 0.0, 0.0, 0.1091], ["Ga", 0.1667, 0.3333, 0.1091], ["Ga", 0.3333, 0.6667, 0.1091], ["Ga", 0.3333, 0.1667, 0.1091], ["Ga", 0.5, 0.5, 0.1091], ["Ga", 0.6667, 0.8333, 0.1091], ["Ga", 0.5, 0.0, 0.1091], ["Ga", 0.6667, 0.3333, 0.1091], ["Ga", 0.8333, 0.6667, 0.1091], ["Ga", 0.8333, 0.1667, 0.1091], ["N", 0.1667, 0.6667, 0.1226], ["N", 0.3333, 1.0, 0.1226], ["N", 0.1667, 0.1667, 0.1226], ["N", 0.3333, 0.5, 0.1226], ["N", 0.5, 0.8333, 0.1226], ["N", 0.5, 0.3333, 0.1226], ["N", 0.6667, 0.6667, 0.1226], ["N", 0.8333, 1.0, 0.1226], ["N", 0.6667, 0.1667, 0.1226], ["N", 0.8333, 0.5, 0.1226], ["N", 0.0, 0.8333, 0.1226], ["N", 1.0, 0.3333, 0.1226], ["Ga", 0.1667, 0.6667, 0.1637], ["Ga", 0.3333, 1.0, 0.1637], ["Ga", 0.1667, 0.1667, 0.1637], ["Ga", 0.3333, 0.5, 0.1637], ["Ga", 0.5, 0.8333, 0.1637], ["Ga", 0.5, 0.3333, 0.1637], ["Ga", 0.6667, 0.6667, 0.1637], ["Ga", 0.8333, 1.0, 0.1637], ["Ga", 0.6667, 0.1667, 0.1637], ["Ga", 0.8333, 0.5, 0.1637], ["Ga", 0.0, 0.8333, 0.1637], ["Ga", 1.0, 0.3333, 0.1637], ["N", 0.0, 0.5, 0.1771], ["N", 0.1667, 0.8333, 0.1771], ["N", 0.0, 0.0, 0.1771], ["N", 0.1667, 0.3333, 0.1771], ["N", 0.3333, 0.6667, 0.1771], ["N", 0.3333, 0.1667, 0.1771], ["N", 0.5, 0.5, 0.1771], ["N", 0.6667, 0.8333, 0.1771], ["N", 0.5, 0.0, 0.1771], ["N", 0.6667, 0.3333, 0.1771], ["N", 0.8333, 0.6667, 0.1771], ["N", 0.8333, 0.1667, 0.1771], ["Ga", 0.0, 0.5, 0.2182], ["Ga", 0.1667, 0.8333, 0.2182], ["Ga", 0.0, 0.0, 0.2182], ["Ga", 0.1667, 0.3333, 0.2182], ["Ga", 0.3333, 0.6667, 0.2182], ["Ga", 0.3333, 0.1667, 0.2182], ["Ga", 0.5, 0.5, 0.2182], ["Ga", 0.6667, 0.8333, 0.2182], ["Ga", 0.5, 0.0, 0.2182], ["Ga", 0.6667, 0.3333, 0.2182], ["Ga", 0.8333, 0.6667, 0.2182], ["Ga", 0.8333, 0.1667, 0.2182], ["N", 0.1667, 0.6667, 0.2317], ["N", 0.3333, 1.0, 0.2317], ["N", 0.1667, 0.1667, 0.2317], ["N", 0.3333, 0.5, 0.2317], ["N", 0.5, 0.8333, 0.2317], ["N", 0.5, 0.3333, 0.2317], ["N", 0.6667, 0.6667, 0.2317], ["N", 0.8333, 1.0, 0.2317], ["N", 0.6667, 0.1667, 0.2317], ["N", 0.8333, 0.5, 0.2317], ["N", 0.0, 0.8333, 0.2317], ["N", 1.0, 0.3333, 0.2317], ["H", 0.3333, 1.0, 0.2531], ["H", 0.1667, 0.1667, 0.2531], ["H", 0.3333, 0.5, 0.2531], ["H", 0.5, 0.8333, 0.2531], ["H", 0.6667, 0.6667, 0.2531], ["H", 0.6667, 0.1667, 0.2531], ["H", 0.8333, 0.5, 0.2531], ["H", 0.0, 0.8333, 0.2531], ["H", 1.0, 0.3333, 0.2531], ["O", 0.4885, 0.8542, 0.8358], ["Si", 0.9082, 0.0157, 0.7531], ["Si", 0.8043, 0.4947, 0.6672], ["O", 0.7488, 0.1247, 0.6272], ["Si", 0.1142, 0.7043, 0.6789], ["Si", 0.8693, 0.6015, 0.9353], ["O", 0.5125, 0.3343, 0.7152], ["N", 0.0475, 0.0245, 0.7729], ["O", 0.5085, 0.1068, 0.8326], ["Si", 0.163, 0.182, 0.9506], ["Si", 0.8476, 0.9795, 0.8805], ["O", 0.6382, 0.9405, 0.706], ["O", 0.9361, 0.6195, 0.9692], ["O", 0.0019, 0.0916, 0.629], ["O", 0.6806, 0.9143, 0.8722], ["O", 0.3952, 0.9251, 0.7148], ["O", 0.6307, 0.1827, 0.7083], ["O", 0.6866, 0.7422, 0.6808], ["O", 0.4561, 0.4481, 0.9637], ["Si", 0.2054, 0.4882, 0.9466], ["Si", 0.3168, 0.9849, 0.8859], ["O", 0.4047, 0.4768, 0.8731], ["Si", 0.1408, 0.4558, 0.8085], ["Si", 0.6627, 0.1854, 0.6431], ["O", 0.3099, 0.6271, 0.9632], ["O", 0.2429, 0.316, 0.6229], ["N", 0.1897, 0.999, 0.6153], ["O", 0.117, 0.7717, 0.7089], ["Ta", 0.4475, 0.5092, 0.8337], ["O", 0.4184, 0.4517, 0.7917], ["Si", 0.2414, 0.8691, 0.7314], ["O", 0.4748, 0.7045, 0.7802], ["O", 0.1125, 0.0521, 0.8292], ["N", 0.1551, 0.8661, 0.8734], ["Si", 0.5165, 0.8664, 0.8698], ["N", 0.1914, 0.4415, 0.7735], ["Si", 0.2251, 0.1228, 0.7597], ["O", 0.2688, 0.1427, 0.9655], ["O", 0.8768, 0.2086, 0.9332], ["O", 0.9296, 0.1362, 0.8677], ["Si", 0.8999, 0.945, 0.6467], ["O", 0.2676, 0.5868, 0.6263], ["O", 0.367, 0.2024, 0.7793], ["Ta", 0.3766, 0.3927, 0.7137], ["Si", 0.5066, 0.3484, 0.7935], ["O", 0.8948, 0.6156, 0.872], ["O", 0.5717, 0.9763, 0.7929], ["Si", 0.6635, 0.2529, 0.8331], ["O", 0.2535, 0.4954, 0.915], ["O", 0.43, 0.7641, 0.6623], ["N", 0.4276, 0.5357, 0.7368], ["O", 0.0357, 0.3043, 0.8224], ["O", 0.0741, 0.2965, 0.6658], ["O", 0.2025, 0.2042, 0.9181], ["O", 0.7044, 0.5452, 0.9463], ["Si", 0.3943, 0.8816, 0.6514], ["Si", 0.6607, 0.336, 0.7197], ["O", 0.0457, 0.4602, 0.9531], ["Si", 0.9281, 0.263, 0.8495], ["O", 0.2429, 0.0114, 0.7396], ["O", 0.5973, 0.6855, 0.8258], ["O", 0.4258, 0.7189, 0.8857], ["O", 0.6195, 0.4689, 0.7701], ["Si", 0.7542, 0.4457, 0.776], ["Si", 0.3388, 0.1954, 0.906], ["O", 0.4103, 0.9065, 0.6187], ["N", 0.2325, 0.8592, 0.6605], ["O", 0.7161, 0.5523, 0.6496], ["Si", 0.1618, 0.4397, 0.6856], ["Ta", 0.0972, 0.7182, 0.7923], ["N", 0.2952, 0.1274, 0.8731], ["O", 0.7657, 0.4665, 0.6996], ["O", 0.1499, 0.5783, 0.6797], ["Si", 0.8534, 0.4526, 0.8784], ["O", 0.752, 0.9199, 0.7661], ["Si", 0.6726, 0.6754, 0.6486], ["N", 0.9959, 0.0746, 0.9617], ["Si", 0.9921, 0.9483, 0.8069], ["Si", 0.5443, 0.4807, 0.9352], ["O", 0.3507, 0.0595, 0.9178], ["Si", 0.7548, 0.8982, 0.6972], ["Si", 0.3819, 0.6008, 0.6502], ["O", 0.21, 0.1336, 0.6633], ["O", 0.8406, 0.0006, 0.6711], ["Si", 0.3784, 0.5417, 0.77], ["N", 0.9656, 0.3986, 0.8706], ["O", 0.4806, 0.3598, 0.8282], ["O", 0.9634, 0.6204, 0.6628], ["O", 0.8351, 0.9223, 0.8141], ["N", 0.8462, 0.4491, 0.9175], ["N", 0.5157, 0.6002, 0.6316], ["N", 0.2227, 0.2483, 0.7374], ["Si", 0.9834, 0.7734, 0.8868], ["O", 0.2876, 0.5195, 0.8263], ["O", 0.7257, 0.9951, 0.9674], ["Si", 0.4513, 0.9598, 0.8158], ["O", 0.5296, 0.6016, 0.9188], ["O", 0.8709, 0.937, 0.7215], ["O", 0.9073, 0.5817, 0.7758], ["O", 0.7741, 0.1953, 0.8344], ["O", 0.2062, 0.7642, 0.7571], ["O", 0.9565, 0.183, 0.7499], ["Si", 0.1279, 0.0037, 0.8607], ["Si", 0.8811, 0.3536, 0.9398], ["N", 0.0947, 0.5773, 0.8118], ["N", 0.9606, 0.7539, 0.9213], ["O", 0.8256, 0.9693, 0.9151], ["O", 0.5628, 0.2149, 0.6231], ["N", 0.9546, 0.9105, 0.874], ["O", 0.5362, 0.0381, 0.6654], ["N", 0.78, 0.8142, 0.6259], ["O", 0.7725, 0.3404, 0.6556], ["O", 0.7006, 0.3507, 0.8621], ["O", 0.1183, 0.3974, 0.7177], ["O", 0.4792, 0.3389, 0.9163], ["O", 0.0021, 0.8887, 0.6585], ["Si", 0.4026, 0.5743, 0.8977], ["O", 0.7434, 0.3528, 0.7478], ["Si", 0.1427, 0.2207, 0.6475], ["Si", 0.1154, 0.3172, 0.7472], ["Si", 0.5503, 0.0192, 0.7026], ["O", 0.2911, 0.8827, 0.8071], ["O", 0.1862, 0.3411, 0.9622], ["O", 0.0008, 0.8062, 0.8089], ["Ta", 0.6388, 0.8485, 0.7994], ["Si", 0.1692, 0.9735, 0.6504], ["O", 0.4488, 0.9579, 0.8817], ["Si", 0.8535, 0.0557, 0.9431], ["N", 0.6619, 0.3305, 0.8023], ["N", 0.3301, 0.4825, 0.6779], ["O", 0.7962, 0.3192, 0.9709]]}, "definitions": "The barrier for holes is the channel's valence edge less the insulator's, and that for electrons is the insulator's conduction edge less the channel's. By our own rule, the glass's valence edge passes over one filled level for every 20 anions, which in oxides usually puts it 0.2 to 0.7 eV under the highest, and with nitrogen can put it further. Its conduction edge passes over up to as many empty levels that are spread over fewer than ten atoms.", "run_times": ["r²SCAN and HSE06 on the channel's crystal (4 atoms): 11 s on 16 vCPUs (Intel Xeon).", "melt, quench and vibrations of the glass with PET-MAD, 6 runs (115 atoms): 1,166 to 3,035 s each on 4 vCPUs (AMD EPYC, Intel Xeon).", "r²SCAN relaxation of the glass in the DFT code, 6 runs (115 atoms): 168 to 322 s each on 16 vCPUs (Intel Xeon).", "levels of the glass in the DFT code, once with HSE06 and twice with dielectric-dependent PBE0, 6 runs (115 atoms): 246 to 887 s each on 16 vCPUs (Intel Xeon).", "melt and quench of the insulator on the channel with PET-MAD, 10 runs (299 atoms): 1,295 to 3,279 s each on 16 vCPUs (AMD EPYC).", "r²SCAN relaxation of the stack in the DFT code, 10 runs (389 atoms): 381 to 1,177 s each on 16 vCPUs (Intel Xeon)."]}